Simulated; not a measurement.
{"formula": "Mg2Ir5GaSi2", "space_group": "P4/mbm", "property": "Mössbauer parameters", "of": {"nucleus": "193Ir"}, "method": {"name": "r²SCAN", "program": "dft", "known_error": "These runs use's own PAW data, which differ from the ground state's."}, "notes": ["Spin–orbit coupling is left out, which can move the gradients at and beside Ir. In our tests it moved some heavy elements' by next to nothing, and Bi's in Bi₂Se₃ by over half."], "structure": {"cell": {"a": 9.436, "c": 3.314}, "sites": [["Mg", "4g", 0.1711, 0.6711, 0], ["Ir", "2c", 0, 0.5, 0.5], ["Ir", "8j", 0.0727, 0.2038, 0.5], ["Ga", "2a", 0, 0, 0], ["Si", "4g", 0.3701, 0.8701, 0]], "relaxed_in": "r²SCAN", "starting_structure": "a calculated one from the Alexandria database"}, "values": {"sites": {"Ir1": {"isomer_shift_mm_per_s": -0.13, "quadrupole_splitting_mm_per_s": 2.57, "Vzz_1e21_V_per_m2": 16.2, "asymmetry": 0.41, "Vzz_axis": "along c"}, "Ir2": {"isomer_shift_mm_per_s": -0.61, "quadrupole_splitting_mm_per_s": 2.9, "Vzz_1e21_V_per_m2": 18.4, "asymmetry": 0.37, "Vzz_axis": "along c"}}, "mean_isomer_shift_mm_per_s": -0.51}, "ground_state": {"method": "r²SCAN", "program": "dft", "energy_above_hull_meV_per_atom": 38, "magnetic_order": "none"}, "notes_on_the_results": {"notes": ["The parameters are for atoms at rest. Velocities are for the γ ray of 73 keV. The splitting has the sign of eQVzz, for the ground level's tabulated quadrupole moment Q of +751 mb (Stone, IAEA, INDC(NDS)-0833, 2021). A site's number counts its element's sites in the structure's order.", "By Löwdin's projections in the DFT code, Ir1's d orbitals hold 8.33 electrons, and dxy + dx²−y² − (dxz + dyz)/2 − dz² is +0.01, with z along the axis of Vzz; Ir2's d orbitals hold 8.27 electrons, and dxy + dx²−y² − (dxz + dyz)/2 − dz² is +0.04, with z along the axis of Vzz. These counts move charge from anions to cations, so they compare only between sites with like neighbours, and to about 0.03 electron. A positive imbalance makes Vzz more positive, but uneven p orbitals, which aren't counted, often outweigh it.", "The isomer shift is against Ir metal, from the density at the nucleus by a straight line that is fitted to the measured shifts of 7 sites. So few sites make the known error itself unsure, and five of them are complex ions, which we calculated in salts of our own choice."]}, "run_times": {"this_property": ["r²SCAN single point with electric field gradients (20 atoms, 640 k-points): 67 s on 4 vCPUs (Intel Xeon).", "r²SCAN single point with electric field gradients on a coarser k-mesh as a check (20 atoms, 288 k-points): 54 s on 4 vCPUs (Intel Xeon).", "r²SCAN single point (20 atoms, 288 k-points): 22 s on 16 vCPUs (Intel Xeon).", "Together these used 14 vCPU-minutes."]}}